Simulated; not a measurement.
{"series": "Exchange of SiMe3 in Sb(SiMe3)3 with a co-reactant, in the gas", "what_changes": "the co-reactant", "about": "These values are gathered from the members' own records, and the series may have further members that aren't given here. A pair of members is compared in the methods that have both. The methods disagree on it if two put it in opposite orders, each by more than any stated margin, and it's otherwise too close to tell if one is within that margin. Signs are counted likewise. A percentage is null where the mean size is within the margin. Agreement between methods doesn't show that they're right.", "quantities": [{"quantity": "the reaction's enthalpy at 298 K, in kJ/mol", "methods_and_checks": ["Single points, in Gaussian bases, on PBE0-D3(BJ) structures, with shared vibrational and spin–orbit terms. CCSD(T) is in a triple-zeta basis, with MP2's correction to quadruple zeta. A member may never have been made. The check that follows covers only the members that are marked as within it. On 30 measured exchange enthalpies (nearly all the mean, per ligand, of replacing all of a centre's halides, methyls or hydrides with HF or water), ωB97M-V is off by a mean of 5 kJ/mol (11%), and passes the marks that were set beforehand."], "members": [{"member": "HF, which leaves F on the centre and gives H–SiMe3", "ωB97M-V": 22.3, "PBE0-D3(BJ)": 38.9, "r²SCAN-D4": 16.6, "ωB97M(2)": 27.3, "CCSD(T)": 37.0}, {"member": "NH3, which leaves NH2 on the centre and gives H–SiMe3", "ωB97M-V": 80.3, "PBE0-D3(BJ)": 91.0, "r²SCAN-D4": 78.2, "ωB97M(2)": 81.4, "CCSD(T)": 82.8}, {"member": "H2O, which leaves OH on the centre and gives H–SiMe3", "ωB97M-V": 60.1, "PBE0-D3(BJ)": 73.8, "r²SCAN-D4": 54.9, "ωB97M(2)": 61.2, "CCSD(T)": 66.5}], "agreement": {"margin": 4.0, "all methods": {"on_each_member's_sign": {"agree": 3, "disagree": 0}, "on_each_pair's_order": {"agree": 3, "disagree": 0}}, "PBE0-D3(BJ) against ωB97M-V": {"on_each_member's_sign": {"agree": 3, "disagree": 0}, "on_each_pair's_order": {"agree": 3, "disagree": 0}, "mean_difference": 13.7, "mean_absolute_difference_as_percent_of_the_mean_size": 25.2, "mean_absolute_difference_in_changes_between_members_as_percent_of_their_mean_size": 10.2}, "r²SCAN-D4 against ωB97M-V": {"on_each_member's_sign": {"agree": 3, "disagree": 0}, "on_each_pair's_order": {"agree": 3, "disagree": 0}, "mean_difference": -4.33, "mean_absolute_difference_as_percent_of_the_mean_size": 8.0, "mean_absolute_difference_in_changes_between_members_as_percent_of_their_mean_size": 6.2}, "ωB97M(2) against ωB97M-V": {"on_each_member's_sign": {"agree": 3, "disagree": 0}, "on_each_pair's_order": {"agree": 3, "disagree": 0}, "mean_difference": 2.4, "mean_absolute_difference_as_percent_of_the_mean_size": 4.4, "mean_absolute_difference_in_changes_between_members_as_percent_of_their_mean_size": 6.7}, "CCSD(T) against ωB97M-V": {"on_each_member's_sign": {"agree": 3, "disagree": 0}, "on_each_pair's_order": {"agree": 3, "disagree": 0}, "mean_difference": 7.87, "mean_absolute_difference_as_percent_of_the_mean_size": 14.5, "mean_absolute_difference_in_changes_between_members_as_percent_of_their_mean_size": 21.0}}}, {"quantity": "the saddle point's enthalpy over the separate reactants at 298 K, in kJ/mol", "methods_and_checks": ["Single points, in Gaussian bases, on PBE0-D3(BJ) structures, with shared vibrational and spin–orbit terms. CCSD(T) is in a triple-zeta basis, with MP2's correction to quadruple zeta. A member may never have been made. The check that follows covers only the members that are marked as within it. A check on 9 measured activation energies (of β-hydride elimination from alkyls of B, Al and Ga, and of the decay of SiH4, Si2H6 and GeH4) missed its marks, as only 5 gave a saddle in PBE0. With ωB97M-V added for such saddles, 9 of the same cases give one, and ωB97M-V is off by a mean of 10 kJ/mol (6.3%), and most on Si2H6, whose saddle lies under its products. Its changes between like molecules are 83% off, and too few are clear for a verdict. Any complex of the two reactants isn't calculated here. Where a Lewis acid meets a base such as NH3 or H2O, the barrier from their complex can be higher by 100 kJ/mol or more."], "members": [{"member": "HF, which leaves F on the centre and gives H–SiMe3", "ωB97M-V": 189.9, "PBE0-D3(BJ)": 188.3, "r²SCAN-D4": 167.7, "ωB97M(2)": 197.7, "CCSD(T)": 205.5}, {"member": "NH3, which leaves NH2 on the centre and gives H–SiMe3", "ωB97M-V": 242.5, "PBE0-D3(BJ)": 223.9, "r²SCAN-D4": 218.2, "ωB97M(2)": 246.8, "CCSD(T)": 243.2}, {"member": "H2O, which leaves OH on the centre and gives H–SiMe3", "ωB97M-V": 230.8, "PBE0-D3(BJ)": 217.7, "r²SCAN-D4": 202.2, "ωB97M(2)": 235.4, "CCSD(T)": 235.1}], "agreement": {"margin": 4.0, "all methods": {"on_each_member's_sign": {"agree": 3, "disagree": 0}, "on_each_pair's_order": {"agree": 3, "disagree": 0}}, "PBE0-D3(BJ) against ωB97M-V": {"on_each_member's_sign": {"agree": 3, "disagree": 0}, "on_each_pair's_order": {"agree": 3, "disagree": 0}, "mean_difference": -11.1, "mean_absolute_difference_as_percent_of_the_mean_size": 5.0, "mean_absolute_difference_in_changes_between_members_as_percent_of_their_mean_size": 32.3}, "r²SCAN-D4 against ωB97M-V": {"on_each_member's_sign": {"agree": 3, "disagree": 0}, "on_each_pair's_order": {"agree": 3, "disagree": 0}, "mean_difference": -25.0, "mean_absolute_difference_as_percent_of_the_mean_size": 11.3, "mean_absolute_difference_in_changes_between_members_as_percent_of_their_mean_size": 12.2}, "ωB97M(2) against ωB97M-V": {"on_each_member's_sign": {"agree": 3, "disagree": 0}, "on_each_pair's_order": {"agree": 3, "disagree": 0}, "mean_difference": 5.57, "mean_absolute_difference_as_percent_of_the_mean_size": 2.5, "mean_absolute_difference_in_changes_between_members_as_percent_of_their_mean_size": 6.7}, "CCSD(T) against ωB97M-V": {"on_each_member's_sign": {"agree": 3, "disagree": 0}, "on_each_pair's_order": {"agree": 3, "disagree": 0}, "mean_difference": 6.87, "mean_absolute_difference_as_percent_of_the_mean_size": 3.1, "mean_absolute_difference_in_changes_between_members_as_percent_of_their_mean_size": 28.3}}}]}